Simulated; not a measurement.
{"formula": "Sc5Si3", "space_group": "I4/mcm", "property": "a calculation that gave no result", "of": {"calculation": "magnetocrystalline anisotropy", "settings": {"functional": "r2SCAN", "self-consistent": false}}, "method": {"name": "magnetocrystalline anisotropy, for the crystal as relaxed in r²SCAN", "program": "dft"}, "caution": "The crystal's structure or ground state is in some doubt; see the notes after the results.", "structure": {"cell": {"a": 7.074, "c": 12.517}, "sites": [["Sc", "4c", 0, 0, 0], ["Sc", "16l", 0.167, 0.667, 0.146], ["Si", "4a", 0, 0, 0.25], ["Si", "8h", 0.3719, 0.8719, 0]], "relaxed_in": "r²SCAN", "starting_structure": "a calculated one from the Alexandria database"}, "ground_state": {"method": "r²SCAN", "program": "dft", "energy_above_hull_meV_per_atom": 66, "magnetic_order": "ferromagnetic"}, "notes_on_the_results": {"notes": ["The anisotropy is not settled, since the spins' response to spin–orbit coupling could not be solved.", "The remaining notes are on the crystal's structure and ground state.", "The crystal lies 66 meV per atom above another structure of this formula, one from the Materials Project in space group P6_3/mcm.", "DFT often gives a metal weak moments that the real one lacks, so this one's may not be real."]}, "run_times": {"this_calculation": ["r²SCAN single point with force-theorem magnetic anisotropy, stopped by an error (16 atoms, 147 k-points, spin-polarised): 40 s on 16 vCPUs (AMD EPYC)."]}}